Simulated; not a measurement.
{"formula": "Ba3SrS4", "space_group": "Cmmm", "property": "orbital make-up of the electronic states", "method": {"name": "r²SCAN+rVV10, with Löwdin's projections of the states", "program": "our DFT code", "known_error": "In our tests on 61 crystals, our DFT code and VASP agreed within 0.05 eV on a centre and 1 point on a share nine times in ten, but another choice of orbitals often changes a share by 10 to 60% of itself, and typically moves a centre by 0.1 eV, or by 0.3 for an early metal's d and 0.7 for a metal's p."}, "notes": ["Our DFT code projects the states on free atoms' orbitals, made orthogonal by Löwdin's method, and our own script averages over energy, so counts and shares are approximate.", "A shell's centre is the mean energy of the middle 80% of its filled states, over all its element's atoms, and its marks are the means around their 10% and 90% points. Its count includes its share of the bonds, so a formally empty shell has one too.", "Energies are from the valence-band top, and states are counted down to −17 eV. A shell may have gaps between its marks, so its centre is a mean and needn't be a level. Weight in a distant band can pull a mark far out, and the centre too.", "The shares of the highest filled and the lowest empty state are means over any states that are degenerate with them. Those within 0.3 eV can differ, since a flatter band nearby can outweigh that state.", "The rest of the states lies in shells that aren't named, such as most elements' outer s, or in no orbital, as between the atoms. Most metals' empty p shells aren't projected on, so their neighbours' counts and shares take in part of that weight.", "The empty d shells of Ba and Sr are projected on for the shares, and not for the counts.", "The d shells of Ba and Sr are wide enough to take in part of the neighbours' states, so their weight in the filled states can be too high.", "These states are calculated without spin–orbit coupling, which would split Ba 5p.", "The remaining notes are on the crystal's structure and ground state.", "The gap in r²SCAN+rVV10 is typically 20 to 30% too narrow, by our tests."], "structure": {"cell": {"a": 8.916, "b": 12.602, "c": 4.456}, "sites": [["Ba", "2a", 0, 0, 0], ["Ba", "4f", 0.25, 0.25, 0.5], ["Sr", "2b", 0.5, 0, 0], ["S", "4h", 0.2591, 0, 0.5], ["S", "4i", 0, 0.255, 0]], "relaxed_in": "r²SCAN+rVV10", "starting_structure": "a calculated one from the Alexandria database"}, "values": {"filled_shells": {"Ba 5p": {"electrons_per_atom": 6.0, "centre_eV": -11.5, "lower_mark_eV": -12.2, "upper_mark_eV": -10.2}, "S 3p": {"electrons_per_atom": 5.5, "centre_eV": -0.84, "lower_mark_eV": -1.6, "upper_mark_eV": -0.3}}, "shares_within_0.3_eV_of_the_valence_band_top_percent": {"S 3p": 89, "Ba 5d": 5, "Sr 4d": 1, "the rest": 4}, "shares_within_0.3_eV_of_the_conduction_band_bottom_percent": {"Ba 5d": 78, "Sr 4d": 17, "S 3p": 2, "the rest": 2}, "shares_of_the_highest_filled_state_percent": {"S 3p": 97, "the rest": 3}, "shares_of_the_lowest_empty_state_percent": {"Ba 5d": 80, "Sr 4d": 17, "the rest": 2}}, "ground_state": {"method": "r²SCAN+rVV10", "program": "our DFT code", "energy_above_hull_meV_per_atom": 15, "magnetic_order": "none"}, "notes_on_the_results": {"notes": ["The highest energy at which Ba 5p holds most of the states is −11.16 eV, and the next band begins 0.35 eV above that."]}, "run_times": {"this_property": ["Our DFT code, r²SCAN+rVV10 single point with density of states, 2 runs (8 atoms, 96 k-points, 832-point k-mesh for the density of states): 16 to 17 s each on 16 vCPUs (AMD EPYC).", "Of these, the runs added for the analysis of the shells (methods run: r²SCAN+rVV10) used 4.5 vCPU-minutes.", "Of these, the runs added for the analysis of the band edges (methods run: r²SCAN+rVV10) used 4.3 vCPU-minutes.", "A calculation may also rest on runs that weren't added for it."]}}